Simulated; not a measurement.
{"formula": "Cs3RhO3", "space_group": "Cmcm", "property": "Bader charges", "method": {"name": "r²SCAN+rVV10, with Bader's analysis of the density", "program": "our DFT code", "known_error": "In our tests on over 100 crystals, our DFT code's and VASP's mean charges of an element differed by 0.01 e in the median, and by about 0.3 e at most, in perchlorates, where our DFT code's match a calculation with all the electrons."}, "notes": ["A Bader charge is not an oxidation state: in a salt it's usually smaller, and in an alloy it also counts how the atoms share the space.", "Our own script averages the atoms' charges, and gives any maximum of the density on a bond between two like atoms of a non-metal or metalloid to those atoms."], "caution": "The crystal's structure or ground state is in some doubt; see the notes after the results.", "values": {"mean_charges_e": {"Cs": 0.81, "Rh": 0.87, "O": -1.1}, "mean_basin_volumes_Å3": {"Cs": 33.9, "Rh": 21.3, "O": 16.8}}, "structure": {"cell": {"a": 9.601, "b": 11.923, "c": 6.056}, "sites": [["Cs", "4c", 0, 0.11, 0.25], ["Cs", "8g", 0.1953, 0.3868, 0.25], ["Rh", "4c", 0, 0.7079, 0.25], ["O", "4c", 0, 0.8626, 0.25], ["O", "8g", 0.1688, 0.636, 0.25]], "relaxed_in": "r²SCAN+rVV10", "starting_structure": "a calculated one from the Alexandria database"}, "ground_state": {"method": "r²SCAN+rVV10", "program": "our DFT code", "energy_above_hull_meV_per_atom": 16, "magnetic_order": "none"}, "notes_on_the_results": {"notes": ["The remaining notes are on the crystal's structure and ground state.", "The crystal's relaxation began in space group P2_1/m with 14 atoms in the primitive cell, and ended within 0.03 Å of the higher symmetry of space group Cmcm.", "In our tests on compounds of Rh, Ir, Pd, Pt or Au with oxygen or a halogen, so narrow a gap in r²SCAN+rVV10 was typically 45 to 65% narrower than HSE06's, which may itself be too wide."]}, "run_times": {"this_property": ["Our DFT code, r²SCAN+rVV10 single point with Bader charges (14 atoms, 120 k-points): 9 s on 16 vCPUs (Intel Xeon)."]}}